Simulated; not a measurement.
{"formula": "CrFe3B2", "space_group": "Fmm2", "property": "relaxed structure and formation energy", "method": {"name": "r²SCAN", "program": "dft", "known_error": "On magnetic metals in our tests, it missed measured formation enthalpies by 0.08 eV per atom and volumes by 2% on average. Its competing phases and elements may have used any of our builds. Put on one zero, their energies agreed within 0.13 meV per atom in nine of ten, but about one magnetic run in fifty ended in another state."}, "notes": ["A learned potential took the relaxation's first steps, and DFT finished it. No distortion of lower symmetry was looked for, except any that an order of spins or orbitals brings, so the crystal may be unstable against one.", "The hull is built from a list of measured and predicted phases of these elements, in the same method. Most of those were relaxed by a learned potential and then loosely by DFT, which in a few left the potential's cell as it was.", "In our tests the cohesive energies of 22 transition metals missed by 0.4 eV per atom on average, and a compound carries its elements' errors in proportion.", "The states at the Fermi level are averaged over about 0.1 eV.", "A label such as Fe1 counts that element's sites, in the structure's order.", "The formation energy is relative to antiferromagnetic bcc Cr, ferromagnetic bcc Fe and α-rhombohedral B.", "Our list of phases has no other structure of this formula, so none was compared.", "The relaxed crystal is itself among the listed phases, one from the Materials Project.", "r²SCAN puts the magnetic metals Cr, Fe and Co too low in energy beside many of their compounds, so one that has been made can seem unstable, most of all where that element is among its competing phases. In our tests, the formation energies of CoSb, Co₂P, Zr₂Co, HfCo₂, FeGe, FeSi and Cr₃Si lay about 0.1 to 0.2 eV per atom above measured ones, but those of Pt's alloys with Cr or Fe (CrPt₃, FePt, FePt₃ and Fe₃Pt) lay about as far below.", "r²SCAN can give a metal moments that are too large, or that the real one lacks, and can choose the wrong order."], "structure": {"cell": {"a": 4.225, "b": 7.243, "c": 7.203}, "sites": [["Cr", "4a", 0, 0, 0], ["Fe", "4a", 0, 0, 0.3356], ["Fe", "8c", 0, 0.1675, 0.6688], ["B", "8b", 0.25, 0.25, 0.42]], "relaxed_in": "r²SCAN", "before_relaxation": {"source": "a calculated one from the Materials Project", "space_group": "Fmm2", "cell": {"a": 4.177, "b": 7.258, "c": 7.164}, "sites": [["Cr", "4a", 0, 0, 0], ["Fe", "4a", 0, 0, 0.324], ["Fe", "8c", 0, 0.1659, 0.6579], ["B", "8b", 0.25, 0.25, 0.4078]]}}, "values": {"formation_energy_eV_per_atom": -0.168, "energy_above_hull_meV_per_atom": 95, "cohesive_energy_eV_per_atom": 5.15, "band_gap_eV": 0.0, "states_at_fermi_level_per_eV_per_atom": 0.56, "unenhanced_sommerfeld_coefficient_mJ_per_K2_per_mol_of_atoms": 1.32, "density_g_per_cm3": 7.27, "volume_Å3_per_atom": 9.18, "magnetic_order": "ferromagnetic", "kind_of_order_is_decided_in_this_method": true, "net_moment_μB_per_formula_unit": 7.27, "dimensions_of_bonding": 3, "is_polar": true, "nearest_neighbours_Å": {"B–B": 2.11, "Fe–B": 2.16, "Cr–B": 2.17}, "neighbours": {"Cr": "4 B at 2.17 Å and 11 Fe at 2.42 to 2.72 Å", "Fe1": "4 B at 2.18 Å, 3 Cr at 2.42 Å and 8 Fe (4 at 2.69 and 4 at 2.72 Å)", "Fe2": "4 B (2 at 2.16 and 2 at 2.18 Å), 7 Fe (3 at 2.43, 2 at 2.69 and 2 at 2.72 Å) and 4 Cr (1 at 2.68, 1 at 2.70 and 2 at 2.72 Å)", "B": "2 B at 2.11 Å, 6 Fe (2 at 2.16 and 4 at 2.18 Å) and 2 Cr at 2.17 Å"}, "lowest_mixture_of_other_formulas": [{"formula": "Fe2B", "space_group": "I4/mcm", "share_of_atoms": 0.5, "formation_energy_eV_per_atom": -0.243, "structure_is_from": "the Materials Project"}, {"formula": "CrB", "space_group": "I4_1/amd", "share_of_atoms": 0.333, "formation_energy_eV_per_atom": -0.424, "structure_is_from": "the Materials Project"}, {"formula": "Fe", "share_of_atoms": 0.167}], "energy_above_that_mixture_meV_per_atom": 95}, "run_times": {"relaxation_and_ground_state": ["The learned potential PET-OMat, first guess at the structure, which DFT may not use (6 atoms): 10 s on 4 vCPUs (AMD EPYC).", "r²SCAN single point, 20 runs: from 9 s (6 atoms, 768 k-points, light settings) to 76 s (24 atoms, 192 k-points, spin-polarised, light settings) on 4 vCPUs, summing to 10 min.", "r²SCAN single point (12 atoms, 360 k-points, spin-polarised, light settings): 14 s on 16 vCPUs (AMD EPYC).", "r²SCAN relaxation, 5 runs (spin-polarised): from 25 s (6 atoms, 9×9×9 k-mesh, 6 steps) to 4.4 min (24 atoms, 192 k-points, 7 steps) on 4 vCPUs, summing to 7.1 min.", "r²SCAN single point, 6 runs (spin-polarised, light settings): from 40 s (6 atoms, 768 k-points) to 2.3 min (6 atoms, 9×9×9 k-mesh) on 4 vCPUs, summing to 6.1 min.", "r²SCAN single point (12 atoms, 108 k-points, spin-polarised): 9 s on 4 vCPUs (Intel Xeon 6975P-C).", "r²SCAN relaxation (12 atoms, 384 k-points, spin-polarised, 8 steps): 2.1 min on 4 vCPUs (Intel Xeon Platinum 8488C).", "r²SCAN single point with band energies (6 atoms, 12×12×12 k-mesh, bands at 621 k-points, spin-polarised): 46 s on 4 vCPUs (AMD EPYC 9R45).", "Together these used 1.8 vCPU-hours."]}}